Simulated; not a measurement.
{"film": "amorphous In–Ga–Sn oxide (In:Ga:Sn = 4:1:1)", "defect": "one added H", "series": "Added H atoms in amorphous In–Ga–Sn oxide (In:Ga:Sn = 4:1:1), from site to site", "method": "Plane-wave PAW DFT in our DFT code, at the one k-point (¼, ¼, ¼) and at the film's own fixed lattice. r²SCAN found the structures, with the middle of a smooth cutoff at 330 eV in the searches and then at 540 eV. HSE06, DD-PBE0 and HISS are single points at those structures, at 510 eV. DD-PBE0 has 1/ε∞ = 0.254 of exact exchange, by the film's calculated ε∞, and HISS is a double range-separated hybrid. An even number of electrons was relaxed without spin, and then tested for a lower magnetic state in r²SCAN, but in the hybrids only at saddles with a narrow gap. \"HSE06, relaxed\" is no single point, but has each structure converged again in HSE06. At each charge DFT relaxed starting structures about the site, and for a full shell that stayed there a learned potential proposed more. The lowest form at the site was taken, which needn't be the lowest in the cell. Where hops were searched, it then settled, step by step, into any lower minimum that it reaches with its electrons kept, either over less than 0.2 eV or, if that minimum is no hop away, by a way no higher than its lowest hop. Values are for the settled form unless they say otherwise. H was searched throughout one sphere, of radius 3.5 Å about an O, so its forms lie at different places. At +1 it's a hydroxyl. At −1 it was searched as H⁻ on metal, and separately as a hydroxyl beside two electrons that metals trap within 4.2 Å of the H, and a level takes the lower of those in each method unless it says otherwise. That second search mostly began by drawing two metals together as the O between them made way, or by making room for a lone pair on any Sn, Sb or Ge. It had no learned potential, hops or settling, so how fast its form arises is unknown, and charge 0 wasn't started from it. A formation energy has the Fermi level at the conduction edge, counts O from ½O₂ and H from ½H₂ at rest, and has Kumagai and Oba's correction for a charge's images. A level (q/q′) is the Fermi level at which those charges tie. Levels are counted from the same method's conduction edge in the perfect cell, with its atoms at rest, so a negative one is in the gap and a positive one in the band. That edge is at Γ, from a 2×2×2 mesh. Electrons that spread over more than a quarter of the atoms are the band's, and give no value. Atoms' shares and charges, lengths and harmonic wavenumbers are r²SCAN's. A free energy adds the ideal gas and three modes for each atom that comes or goes, and no other change in the film's vibrations or edges. To see whether the glass itself had relaxed, each full shell's form was undone, with any missing O put back in the best of up to 25 holes. A form one hop away wasn't, and may include such a gain. It's the end of one of the lowest few hops, and others may end lower. A metal counts as bonded to O and to H within 2.65 and 2.45 Å for In, 2.35 and 2.2 Å for Ga and 2.6 and 2.35 Å for Sn. A bond to O is broken or made if it passes that by 0.15 Å on both sides. Coordinates are in Å from the O, the vacant site, the H or the middle of two H.", "film's_making": "The film is modelled by 6 cubic and periodic cells of 155 atoms, with no surface and no hydrogen of their own. They're fully oxidised (In at +3, Ga at +3, Sn at +4), so no cation dopes them, and they have no carriers. A learned potential cooled each from a melt, at 30 K/ps from 1,900 to 700 K, at no pressure. Its cations began mixed at random, and cells so small can't show whether they would separate. r²SCAN relaxed the cells to zero pressure, though a cube keeps a shear stress, mostly of 1 to 2 GPa, and aged them: it put a vacancy (neutral, and +2) or a proton at each O, or a hydride beside each metal atom, relaxed, undid that and relaxed again, and kept forms that were over 0.04 eV lower with no O–O or metal–metal bond. A wider search can still find lower ones. A sputtered or ALD film isn't made so, and its structure may differ.", "known_errors": "A random sample of defects was repeated, across some tens of amorphous oxides of In or Sn with various other cations. At the same structures, 34 r²SCAN levels differed in VASP by 0.03 eV, and 70 formation energies by 0.05 (root mean squares; 2 and 4% of the gap). From each method's conduction edge, 136 levels lay on average 0.53 eV higher in r²SCAN than in the RPA with G₀W₀'s edge, and 0.38 higher in HSE06 (20 and 14% of G₀W₀'s gap). DD-PBE0's and HISS's differed from the RPA's by 2 and 4% of it (root mean squares), though their gaps are 19 and 23% wider. None of those was a one-electron level, or that of a hydroxyl's own search. At 16 sites in ten oxides with other cations than In, Ga and Zn, about 50% more starts were added to r²SCAN's search for a hydroxyl at −1. Fourteen kept their energy within 0.05 eV. One came out 0.09 eV higher, and one 0.74 lower, which lowers its level by about a third of r²SCAN's gap. The following tests are of the same methods in amorphous In–Ga–Zn oxides. At 34 sites r²SCAN's search was repeated with twice the effort and another seed. Of their 60 forms, 49 kept their energy within 0.05 eV. Seven came out lower, by up to 0.4 eV (about 30% of r²SCAN's gap), and four higher, by up to 0.75. Forms in five compositions were relaxed again in cells eight times as large, in r²SCAN at the lower cutoff and with no new search. Some bare vacancies then gave their electrons to the band, and fell by 0.4 to 1.5 eV (30% of r²SCAN's gap or more), so the small cell can hold forms that a film wouldn't. They were all three neutral ones whose filled level lay within 0.3 eV of the conduction edge, three of 13 from there to 0.7, and seven of nine at +1 within 0.6, but none of 13 deeper forms. With electrons kept at the defect, 39 levels moved by 0.05 eV (root mean square; 4% of that gap), and 81 formation energies by 0.06, but 20 others, in which more than five atoms move over 0.5 Å, by 0.18 (15%). Those tests were made before the hydroxyl was searched at −1. With about twice the starts its energy stayed within 0.05 eV at 17 of 24 sites, fell at six, by up to 0.3 eV (about 25% of r²SCAN's gap), and rose at one, by 0.4. A site then also starts from the whole cell's other minima, which lowered about one in eight, by a median of 0.3 eV and up to 1.2. Others may be missed by as much. In cells eight times as large, 20 forms with two electrons trapped beside one H were relaxed again too. Five of the nine whose filled level lay over r²SCAN's conduction edge or within 0.3 eV of it gave them to the band, but none of 11 deeper ones. With their electrons kept, their levels moved by 0.05 eV (root mean square; 3% of r²SCAN's gap). With the hydroxyl, 13 r²SCAN levels differed in VASP by 0.02 eV (2% of the gap), and 11 lay on average 0.57 eV over the RPA's, HSE06's 0.36 over, DD-PBE0's 0.04 under and HISS's 0.06 over (19, 12, 1 and 2% of G₀W₀'s gap). The correction for images puts its whole charge at the H, which by a model of two point charges lowers its level by about 0.02 eV.", "lab_check": "Nothing that this method gives for defects in this film has been checked against measurements. Against six measured amorphous oxides with Sn or Mg, HSE06's gaps were on average 31% too narrow, and HISS's and DD-PBE0's 12 and 15% off (root mean squares). What follows is of the same method in oxides of In, Ga and Zn alone. We found no measured thermodynamic level or formation energy of this defect in an amorphous film, so those and their trends with composition are unchecked. r²SCAN and HSE06 make H a shallow donor in crystalline ZnO, In₂O₃ and β-Ga₂O₃, as H or muonium is observed to be, while DD-PBE0 and HISS put its (+1/−1) level 0.3 eV under β-Ga₂O₃'s conduction edge. In dense amorphous InGaZnO₄ each method makes the lowest H⁺ stabler than the lowest H⁻ up to the conduction edge, in all eight cells, and in HSE06 no neutral atom was stable at any of 58 sites, as measured carriers and muons imply. A hydroxyl beside two trapped electrons, which was searched after that check, is stabler than the cell's lowest H⁺ at the edge in one of them in DD-PBE0 and HISS, and in none in r²SCAN or HSE06. With no bar set, H⁻'s filled level there (at the 50 or so sites where it stood out from the valence band) was on average 27% shallower in HSE06 than a measured state that grows with H but may be OH's, and 3 to 6% deeper in HISS and DD-PBE0. Five of hydrogen's harmonic wavenumbers in crystalline ZnO and In₂O₃ were 5.3% from measured ones in r²SCAN (root mean square, with the stretches' anharmonicity taken out), which just misses our bar of 5%. HSE06's gap of amorphous InGaZnO₄ is 21% under measured ones, and DD-PBE0's and HISS's are 8 to 9% over.", "cell": {"atoms": "In40 Ga10 Sn10 O95", "side_Å": 12.58, "film's_density_g/cm³": 6.61}, "site": "cell 1, site 147, an O that was chosen at random, apart from its cell's others", "cell's_gap_eV": {"r²SCAN": 1.23, "HSE06": 2.22, "DD-PBE0": 2.95, "HISS": 3.2, "HSE06, relaxed": 2.28}, "calculated_static_permittivity_in_the_correction": 15.8, "charges": [{"charge": "+1", "starting_structures": "58, of which 15 went to another place or bonding", "hydrogen_is": "a hydroxyl", "hydrogen": [{"nearest_O_Å": 0.979, "next_O_Å": 2.1, "between_those_O_Å": 2.95, "nearest_O's_metals": "In at 2.21 Å (5 O), In at 2.29 Å (6 O), In at 2.34 Å (6 O)", "Bader_charge_e": 0.6}], "from_the_chosen_site_Å": 1.08, "film's_change": {"furthest_move": "In by 0.38 Å", "bonds_broken": "1 In–O"}, "atoms_within_3.5_Å_xyz": "H 0.00 0.00 0.00; O -0.61 0.60 0.47; O 1.97 -0.28 -0.67; O 0.27 1.04 -2.37; In 0.02 0.66 2.59; In -0.31 2.53 -0.82; O -1.70 -2.14 0.21; In -2.80 -0.08 0.53; Ga 2.73 1.29 -0.04; O 0.17 -1.43 2.76; O 1.59 2.73 -0.08; In 1.59 -0.65 -2.74; Ga -1.76 -2.16 -1.69; O -2.76 -0.56 -1.77; O -0.39 -1.69 -2.91; O 1.39 -3.12 0.14", "H's_wavenumbers_cm⁻¹": [3516, 963, 836], "formation_energy_eV": {"r²SCAN": -1.24, "HSE06": -1.05, "DD-PBE0": -0.73, "HISS": -0.61, "HSE06, relaxed": -1.01}, "of_which_the_images'_correction_in_r²SCAN_eV": 0.09, "to_add_for_a_free_energy_eV": {"for its H, against 0.05 bar of H₂": {"100 °C": 0.45}}}, {"charge": "0", "searched_without": "any start from the hydroxyl beside trapped electrons, which with one electron may be a form too, and the lowest", "starting_structures": "2, of which 2 gave electrons to the conduction band", "no_form": "r²SCAN found none here, and the hybrids weren't tried."}, {"charge": "−1", "searched_as": "H⁻ on metal", "starting_structures": "45, of which 2 went to another place or bonding and 19 gave electrons to the conduction band", "hydrogen_is": "H on metal", "hydrogen": [{"nearest_O_Å": 2.436, "its_metals": "In at 1.92 Å (5 O), In at 1.95 Å (4 O)", "Bader_charge_e": -0.46}], "from_the_chosen_site_Å": 2.49, "film's_change": {"furthest_move": "In by 0.57 Å", "move_over_0.5_Å": "1 In", "bonds_broken": "1 In–O"}, "atoms_within_3.5_Å_xyz": "H 0.00 0.00 0.00; In -1.31 0.90 1.08; In 1.34 -1.15 -0.81; O 2.08 1.24 0.27; O -1.33 -1.18 1.66; O 1.07 0.25 -2.32; O -2.26 0.97 -0.80; Ga 1.41 1.81 -1.43; O 1.85 -1.67 1.22; O 0.06 -2.73 -1.02; O -0.06 2.49 1.63; In -1.62 -2.78 0.27; O 0.16 3.12 -1.45; Sn 2.83 -0.06 2.00; In 0.23 -1.89 2.91", "H's_wavenumbers_cm⁻¹": [1485, 786, 683], "highest_filled_Kohn–Sham_level_with_over_8%_on_H,_where_near_or_over_the_valence_edge_eV": {"r²SCAN": -0.71, "HSE06": -1.46, "DD-PBE0": -2.17, "HISS": -2.23, "HSE06, relaxed": -1.52}, "formation_energy_eV": {"r²SCAN": 2.22, "HSE06": 2.12, "DD-PBE0": 1.79, "HISS": 1.75, "HSE06, relaxed": 2.06}, "of_which_the_images'_correction_in_r²SCAN_eV": 0.08, "a_lower_form_one_hop_away": {"hop": "H moves among the metals", "barrier_in_r²SCAN_eV": 0.41, "formation_energy_eV": {"r²SCAN": 1.72, "HSE06": 1.56, "DD-PBE0": 1.23, "HISS": 1.03, "HSE06, relaxed": 1.5}}, "to_add_for_a_free_energy_eV": {"for its H, against 0.05 bar of H₂": {"100 °C": 0.3, "250 °C": 0.42}}}, {"charge": "−1", "searched_as": "a hydroxyl beside two trapped electrons", "starting_structures": "97, of which 68 gave electrons to the conduction band, 8 went to another place or bonding and 4 trapped their charge elsewhere in the film", "hydrogen_is": "a hydroxyl", "hydrogen": [{"nearest_O_Å": 0.991, "next_O_Å": 1.82, "between_those_O_Å": 2.8, "nearest_O's_metals": "Ga at 2.06 Å (5 O), In at 2.27 Å (6 O)", "Bader_charge_e": 0.6}], "trapped_electrons": {"of_the_highest_filled_level": "Ga with 3 O has 18% (and gains 0.57 e), In with 3 O has 16% (and gains 0.58 e)", "closest_of_those_metals": "Ga–In at 2.65 Å, against 3.23 in the perfect film"}, "from_the_chosen_site_Å": 1.86, "film's_change": {"furthest_move": "O by 2.22 Å", "move_over_0.5_Å": "2 O and 1 In", "bonds_broken": "1 In–O and 1 Ga–O", "bonds_made": "1 Ga–O and 1 Sn–O"}, "atoms_within_3.5_Å_xyz": "H 0.00 0.00 0.00; O 0.27 -0.80 -0.52; O -0.82 1.33 0.95; Ga -1.61 -1.33 -1.15; O -1.86 -1.41 0.80; O 0.21 1.75 -1.90; In 1.31 -0.01 -2.38; In 2.65 -0.69 0.66; O -0.71 -0.72 -2.84; In -0.20 -2.34 1.92; O -2.79 0.19 -1.26; In -0.52 3.04 -0.28; In -2.89 0.72 0.99; O 0.10 -0.57 3.18; In -0.13 1.54 2.91; O 1.84 -2.54 1.06; Ga 2.67 1.94 0.38", "H's_wavenumbers_cm⁻¹": [3234, 1132, 921], "trapped_electrons'_Kohn–Sham_level_eV": {"r²SCAN": -0.63, "HSE06": -1.22, "DD-PBE0": -1.91, "HISS": -1.82, "HSE06, relaxed": -1.22}, "formation_energy_eV": {"r²SCAN": 2.03, "HSE06": 2.0, "DD-PBE0": 1.69, "HISS": 1.92, "HSE06, relaxed": 1.96}, "of_which_the_images'_correction_in_r²SCAN_eV": 0.04, "to_add_for_a_free_energy_eV": {"for its H, against 0.05 bar of H₂": {"100 °C": 0.45}}, "relaxed_at_+1,_in_r²SCAN_at_the_lower_cutoff": {"over_the_form_given_at_+1_eV": 0.25, "film's_furthest_atom_from_its_first_place_Å": 0.63}}], "level_(+1/−1)_from_the_conduction_edge_eV": {"r²SCAN": 1.64, "HSE06": 1.52, "DD-PBE0": 1.21, "HISS": 1.18, "HSE06, relaxed": 1.49}, "that_level_with_each_form_at_−1_eV": {"searched as H⁻ on metal": {"r²SCAN": 1.73, "HSE06": 1.58, "DD-PBE0": 1.26, "HISS": 1.18, "HSE06, relaxed": 1.53}, "searched as a hydroxyl beside two trapped electrons": {"r²SCAN": 1.64, "HSE06": 1.52, "DD-PBE0": 1.21, "HISS": 1.27, "HSE06, relaxed": 1.49}}, "that_level_with_the_lower_forms_one_hop_away_eV": {"r²SCAN": 1.48, "HSE06": 1.31, "DD-PBE0": 0.98, "HISS": 0.82, "HSE06, relaxed": 1.25}, "stable_charge_at_the_conduction_edge,_before_any_hop": {"r²SCAN": "+1", "HSE06": "+1", "DD-PBE0": "+1", "HISS": "+1", "HSE06, relaxed": "+1"}, "those_methods_agree_on_it": true, "notes": ["In the second form at −1, a start whose charge was trapped further off, and so doesn't count as this defect's, lay 0.2 eV lower in the search."], "note_on_the_runs": "A run of rough relaxations has up to four, with the time of all and the steps of the longest.", "run_times": ["rough r²SCAN relaxations of a search, in our DFT code, 59 runs (155 to 156 atoms): 93 to 2,152 s each on 4 vCPUs (AMD EPYC, Intel Xeon).", "relaxations with a learned potential, and not DFT, 2 runs (156 atoms): 7 s each on one shared H100.", "r²SCAN relaxation and single point, in our DFT code, 4 runs (155 to 156 atoms): 159 to 411 s each on 8 vCPUs (AMD EPYC, Intel Xeon).", "single points in HSE06, DD-PBE0, HISS, with the search for lower states, in our DFT code, 4 runs (155 to 156 atoms): 40 to 51 s each on one H100.", "HSE06 relaxation and single point, in our DFT code, 4 runs (155 to 156 atoms): 22 to 26 s each on one H100.", "r²SCAN force constants by finite differences, in our DFT code, 3 runs (156 atoms): 214 to 913 s each on 8 vCPUs (AMD EPYC, Intel Xeon).", "the molecule H₂ in each method, in our DFT code (2 atoms): 42 s on one H200.", "single points in r²SCAN, HSE06, DD-PBE0, HISS, with the search for lower states, in our DFT code (155 atoms): 106 s on one H100.", "single points in HSE06, with the search for lower states, in our DFT code (155 atoms): 34 s on one H100."]}